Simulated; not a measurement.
{"formula": "Na2CdSn", "space_group": "P6_3/mmc", "property": "relaxed structure and formation energy", "method": {"name": "r²SCAN", "program": "dft", "known_error": "On alloys and other crystals with few anions or none in our tests, it missed measured formation enthalpies by 0.05 eV per atom and volumes by 1.5% on average. Its competing phases and elements may have used one too. Put on one zero, their energies agreed within 0.13 meV per atom in nine of ten, but about one magnetic run in fifty ended in another state."}, "notes": ["A learned potential took the relaxation's first steps, and DFT finished it. No distortion of lower symmetry was looked for, except any that an order of spins or orbitals brings, so the crystal may be unstable against one.", "The values with spin–orbit coupling rest on a further run, with no atom moved. All the others leave it out.", "The hull is built from a list of measured and predicted phases of these elements, in the same method. Most of those were relaxed by a learned potential and then loosely by DFT, which in a few left the potential's cell as it was.", "The formation energy is relative to bcc Na, hcp Cd and grey Sn.", "r²SCAN puts grey tin, the reference for Sn, about 0.1 eV per atom too far below white tin, the metal (against the real difference in Mehl et al., arXiv:2010.07168). So a metal's formation energy can be about 0.1 eV too high for each Sn atom, as our fit to measured intermetallics also finds, with a wide scatter. That changes its energy above the hull only where elemental Sn is a competing phase."], "caution": "Some of these results are doubtful; see the notes after them.", "values": {"formation_energy_eV_per_atom": -0.28, "energy_above_hull_meV_per_atom": 0, "cohesive_energy_eV_per_atom": 1.9, "band_gap_eV": 0.0, "states_at_fermi_level_per_eV_per_atom": 0.06, "unenhanced_sommerfeld_coefficient_mJ_per_K2_per_mol_of_atoms": 0.14, "density_g_per_cm3": 4.23, "volume_Å3_per_atom": 27.21, "magnetic_order": "none", "formation_energy_with_spin_orbit_eV_per_atom": -0.282, "band_gap_with_spin_orbit_eV": 0.0, "states_at_fermi_level_with_spin_orbit_per_eV_per_atom": 0.06, "dimensions_of_bonding": 3, "is_polar": false, "nearest_neighbours_Å": {"Cd–Sn": 2.88, "Na–Na": 3.33}, "neighbours": {"Na": "4 Na (3 at 3.33 and 1 at 3.37 Å), 3 Cd at 3.34 Å and 4 Sn (3 at 3.34 and 1 at 3.35 Å)", "Cd": "3 Sn at 2.88 Å and 6 Na at 3.34 Å", "Sn": "3 Cd at 2.88 Å and 8 Na (6 at 3.34 and 2 at 3.35 Å)"}, "lowest_mixture_of_other_formulas": [{"formula": "Na17Cd3Sn6", "space_group": "P-62m", "share_of_atoms": 0.52, "formation_energy_eV_per_atom": -0.242, "structure_is_by_analogy": true}, {"formula": "NaCdSn", "space_group": "Imm2", "share_of_atoms": 0.39, "formation_energy_eV_per_atom": -0.216, "structure_is_from": "OQMD"}, {"formula": "NaCd2", "space_group": "P6_3/mmc", "share_of_atoms": 0.09, "formation_energy_eV_per_atom": -0.142, "structure_is_by_analogy": true}], "energy_above_that_mixture_meV_per_atom": -58}, "measured": ["Measured at an unlisted temperature: a = 4.990 Å and c = 10.111 Å (Zeitschrift für Naturforschung B 35, 778, 1980; COD 7221227). The relaxed volume is 0.2% smaller. In the measured cell, the relaxed fractional coordinates put every atom within 0.02 Å of its measured place.", "Measured: volume 27.25 Å³/atom (diffraction)."], "structure": {"cell": {"a": 4.997, "c": 10.067}, "sites": [["Na", "4f", "1/3", "2/3", 0.5828], ["Cd", "2b", 0, 0, 0.25], ["Sn", "2c", "1/3", "2/3", 0.25]], "relaxed_in": "r²SCAN", "before_relaxation": {"source": "a measured one from the Crystallography Open Database", "space_group": "P6_3/mmc", "cell": {"a": 4.99, "c": 10.111}, "sites": [["Na", "4f", "1/3", "2/3", 0.5816], ["Cd", "2b", 0, 0, 0.25], ["Sn", "2c", "1/3", "2/3", 0.25]]}}, "notes_on_the_results": {"notes": ["The states at the Fermi level are averaged over about 0.1 eV. Its bands overlap so little that this average may be what gives it most of them, so they and the Sommerfeld coefficient are only rough.", "Only estimates put some other structures of this formula higher, so one may still be lower. They rest partly on a stored DFT result in the DFT code's r²SCAN+rVV10, shifted by a fit to the scale of the DFT code's r²SCAN, and partly on a structure that a learned potential relaxed, and DFT didn't. The nearest are in space groups F-43m and Cmcm, and are estimated to lie about 35 and 45 meV per atom higher.", "The relaxed crystal is itself among the listed phases, one from the Materials Project, and the Materials Project or the COD lists a sample in its space group.", "No moments survive from a start with parallel spins.", "It has no gap, as the valence and conduction bands overlap, by at least 0.18 eV.", "With spin–orbit coupling it has no gap, as the valence and conduction bands overlap by at least 0.33 eV. Without it there is none, as they overlap by at least 0.18 eV. The two overlaps come from different k-points, so a change in them needn't all be the coupling's.", "Its bands, in r²SCAN, touch or overlap only slightly, and that functional can close a real gap."]}, "run_times": {"relaxation_and_ground_state": ["r²SCAN single point, 4 runs (8 atoms): from 7 s (75 k-points, spin-polarised) to 10 s (196 k-points, spin-polarised, light settings) on 4 vCPUs (AMD EPYC), summing to 34 s.", "r²SCAN relaxation (8 atoms, 256 k-points, 5 steps): 15 s on 4 vCPUs (AMD EPYC).", "r²SCAN single point with band energies, 2 runs (8 atoms, 256 k-points): 15 s (bands at 108 k-points) and 16 s (bands at 6 k-points) on 4 vCPUs.", "r²SCAN single point with band energies (8 atoms, 256 k-points, bands at 301 k-points): 9 s on 16 vCPUs (AMD EPYC).", "r²SCAN single point with density of states (8 atoms, 108 k-points, 864-point k-mesh for the density of states): 10 s on 4 vCPUs (AMD EPYC).", "r²SCAN+SOC single point with density of states (8 atoms, 108 k-points, 864-point k-mesh for the density of states): 11 s on 16 vCPUs (AMD EPYC).", "r²SCAN+SOC single point with band energies (8 atoms, 108 k-points, bands at 10 k-points): 7 s on 16 vCPUs (AMD EPYC).", "Together these used 13 vCPU-minutes."]}}